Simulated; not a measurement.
{"formula": "C20H6F12O12S4", "space_group": "P-1", "property": "Bader charges", "method": {"name": "r²SCAN+rVV10, with Bader's analysis of the density", "program": "our DFT code", "known_error": "In our tests on over 100 crystals, our DFT code's and VASP's mean charges of an element differed by 0.01 e in the median, and by about 0.3 e at most, in perchlorates, where our DFT code's match a calculation with all the electrons."}, "notes": ["Sites are numbered by element in the order of the structure's list, and are given only where an element's atoms differ by 0.05 e or more.", "A Bader charge is not an oxidation state: in a salt it's usually smaller, and in an alloy it also counts how the atoms share the space.", "Our own script averages the atoms' charges, and gives any maximum of the density on a bond between two like atoms of a non-metal or metalloid to those atoms.", "The remaining notes are on the crystal's structure and ground state.", "In a crystal of molecules, the gap in r²SCAN+rVV10 was typically 35 to 45% narrower than by G₀W₀ in our tests."], "structure": {"cell": {"a": 4.87, "b": 9.333, "c": 13.952, "alpha": 102.05, "beta": 95.52, "gamma": 98.2}, "sites": [["C", "2i", 0.0025, 0.2139, 0.1453], ["C", "2i", 0.0939, 0.9564, 0.0166], ["C", "2i", 0.1059, 0.2237, 0.4435], ["C", "2i", 0.144, 0.8256, 0.9525], ["C", "2i", 0.1766, 0.1275, 0.1781], ["C", "2i", 0.2347, 0.9974, 0.1147], ["C", "2i", 0.3241, 0.5681, 0.3154], ["C", "2i", 0.3365, 0.7432, 0.9854], ["C", "2i", 0.4279, 0.9134, 0.1453], ["C", "2i", 0.4795, 0.7888, 0.0804], ["H", "2i", 0.3799, 0.6452, 0.9366], ["H", "2i", 0.3675, 0.2741, 0.8956], ["H", "2i", 0.4572, 0.0537, 0.7811], ["O", "2i", 0.0226, 0.0354, 0.6907], ["O", "2i", 0.0452, 0.6586, 0.7903], ["O", "2i", 0.1098, 0.4067, 0.8036], ["O", "2i", 0.2718, 0.4796, 0.1177], ["O", "2i", 0.3134, 0.17, 0.2746], ["O", "2i", 0.4607, 0.0389, 0.4014], ["S", "2i", 0.0987, 0.501, 0.1943], ["S", "2i", 0.2164, 0.0732, 0.3532], ["F", "2i", 0.0227, 0.167, 0.5172], ["F", "2i", 0.0997, 0.7225, 0.5986], ["F", "2i", 0.1637, 0.568, 0.3873], ["F", "2i", 0.3235, 0.3324, 0.4777], ["F", "2i", 0.4495, 0.7052, 0.32], ["F", "2i", 0.4874, 0.519, 0.6757]], "relaxed_in": "r²SCAN+rVV10", "starting_structure": "a measured one from the Crystallography Open Database"}, "values": {"mean_charges_e": {"C": 0.49, "H": 0.1, "O": -1.29, "S": 3.27, "F": -0.66}, "charges_of_unlike_sites_e": {"C1": 0.48, "C2": 0.02, "C3": 1.93, "C4": 0.02, "C5": 0.49, "C6": 0.02, "C7": 1.94, "C8": -0.02, "C9": -0.03, "C10": 0.0, "O1": -1.33, "O2": -1.22, "O3": -1.33, "O4": -1.34, "O5": -1.22, "O6": -1.32}, "mean_basin_volumes_Å3": {"C": 8.5, "H": 5.7, "O": 16.5, "S": 5.4, "F": 14.7}}, "ground_state": {"method": "r²SCAN+rVV10", "program": "our DFT code", "energy_above_hull_meV_per_atom": 288, "magnetic_order": "none"}, "run_times": {"this_property": ["Our DFT code, r²SCAN+rVV10 single point with Bader charges (54 atoms, 84 k-points): 89 s on 16 vCPUs (Intel Xeon)."]}}